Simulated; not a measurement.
{"formula": "FeSb2S4", "space_group": "Pnma", "property": "relaxed structure and ground state", "method": {"name": "AM05", "program": "VASP 6.6.1", "in_general": "The crystal is relaxed with density functional theory in VASP, a plane-wave PAW code, using AM05, a GGA functional, with spin. DFT starts from a learned potential's guess (PET-MAD or PET-OMat) where that lies near the starting structure, and from the starting structure too where the guess goes far. A few collinear magnetic orders are tried wherever a moment survives, and the relaxation keeps the starting symmetry unless such an order lowers it. All this is at 0 K, for perfectly ordered crystals, without zero-point energy, spin–orbit coupling, a Hubbard U or long-range dispersion forces. VASP gives the energies, forces and stresses, and our own optimiser moves the atoms and the cell, with the stress corrected for the finite cutoff."}, "structure": {"cell": {"a": 11.04, "b": 3.584, "c": 13.458}, "sites": [["Fe", "4c", 0.1667, 0.25, 0.1586], ["Sb", "4c", 0.0327, 0.25, 0.6076], ["Sb", "4c", 0.3505, 0.25, 0.417], ["S", "4c", 0.0962, 0.25, 0.3098], ["S", "4c", 0.2188, 0.25, 0.7149], ["S", "4c", 0.2672, 0.25, 0.015], ["S", "4c", 0.4394, 0.25, 0.5972]], "relaxed_in": "AM05", "starting_structure": "a measured one from the Crystallography Open Database", "before_relaxation": {"space_group": "Pnma", "cell": {"a": 11.401, "b": 3.758, "c": 14.148}, "sites": [["Fe", "4c", 0.1834, 0.25, 0.1652], ["Sb", "4c", 0.0388, 0.25, 0.6145], ["Sb", "4c", 0.3554, 0.25, 0.4371], ["S", "4c", 0.078, 0.25, 0.3158], ["S", "4c", 0.1955, 0.25, 0.7298], ["S", "4c", 0.2764, 0.25, 0.0055], ["S", "4c", 0.4506, 0.25, 0.5954]]}}, "values": {"volume_Å3_per_atom": 19.02, "density_g_per_cm3": 5.33, "band_gap_eV": 0.09, "least_direct_gap_eV": 0.46, "magnetic_order": "none"}, "measured": ["Measured at an unlisted temperature: a = 11.401 Å, b = 3.758 Å and c = 14.148 Å (Lemoine et al., Acta Crystallographica C, 1991; COD 9011372). The relaxed volume is 12.2% smaller. In the measured cell, the relaxed fractional coordinates put the farthest atom 0.34 Å from its measured place. One Fe atom's 6 nearest S in the measured crystal lie at a mean of 2.53 Å, and in the relaxed one the same atoms lie at a mean of 2.27 Å. One Sb atom's 3 nearest S in the measured crystal lie at a mean of 2.48 Å, and in the relaxed one the same atoms lie at a mean of 2.53 Å. Either the calculation or the measurement may be at fault, since published coordinates are often much less sure than the cell."], "notes_on_the_results": {"notes": ["Relaxed FeSb₂S₄: space group Pnma, 28 atoms in the primitive cell, 19.02 Å³ per atom, 5.33 g/cm³", "Neighbours: Fe has 6 S at 2.18 to 2.32 Å [FeS₆ octahedron, angles 78 to 103°]. Sb1 has 5 S (1 at 2.51, 2 at 2.54 and 2 at 3.11 Å) [SbS₃ trigonal pyramid; 1 more S at 3.36 Å]. Sb2 has 6 S (3 at 2.58 to 2.62 and 3 at 2.94 to 3.16 Å) [2 more S at 3.35 Å]. S1 has 1 Fe at 2.18 Å and 3 Sb (2 at 2.54 and 1 at 3.16 Å). S2 has 2 Fe at 2.32 Å and 1 Sb at 2.51 Å. S3 has 1 Fe at 2.23 Å and 4 Sb (2 at 2.58 and 2 at 3.11 Å). S4 has 2 Fe at 2.30 Å (103° apart) and 3 Sb (1 at 2.62 and 2 at 2.94 Å). The shortest Sb–Sb distance is 3.48 Å, Fe–Fe 3.58 Å and Fe–Sb 3.64 Å.", "Elemental S couldn't be calculated in AM05, so there is no formation energy.", "Magnetism: no moments. No lower state came from starting with parallel or opposed spins.", "Band gap (AM05): 0.09 eV, indirect, from Γ to a point near k = (0.37, 0.47, 0). The least direct gap is 0.46 eV, at a point near k = (0, 0.07, 0). Here k is in the reciprocal axes of the conventional cell."]}, "run_times": {"this_calculation": ["The learned potential PET-OMat, first guess at the structure, which DFT may not use (28 atoms): 8 s on 4 vCPUs (Intel Xeon).", "VASP, AM05 single point, 13 runs: from 2.6 min (28 atoms, 20 k-points, spin-polarised, light settings) to 92 min (56 atoms, 24 k-points, spin-polarised, light settings) on 32 vCPUs, summing to 3.3 h.", "The learned potential PET-OMat, finite-difference Hessian to precondition DFT's relaxation, 4 runs (28 atoms): 10 to 18 s each on 4 vCPUs, summing to 58 s.", "VASP, AM05 relaxation, 4 runs (28 atoms): from 9.4 min (20 k-points, 5 steps) to 2.1 h (40 k-points, spin-polarised, 15 steps) on 32 vCPUs, summing to 3.9 h.", "VASP, AM05 single point with band energies (28 atoms, 60 k-points, bands at 136 k-points): 74 min on 32 vCPUs (AMD EPYC).", "Together these used 270 vCPU-hours."]}}